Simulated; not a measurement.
{"formula": "Ga2O3", "space_group": "R-3c", "property": "a dopant's or impurity's charge states, levels and formation energy", "of": {"defect": "Cr on Ga's site"}, "series": ["Guests on Ga's site in Ga2O3 (R-3c)", "Cr on Ga's site in different crystals"], "results": {"r²SCAN": {"method": {"name": "r²SCAN supercell at one k-point, searched from several starting structures in PBEsol, corrected for its size, and set against HSE06's band edges, with the energies of the states that are stable or nearly so from a larger supercell of 190 atoms", "program": "VASP 6.6.1 for the supercells and the alignment of the band edges, and our DFT code for the host's permittivities, gap in HSE06 and competing phases, with our own scripts for the search, the relaxations and the size correction", "known_error": "As it's run here, against 45 measured levels of 3d metals on a site (19 in Si or Ge), this method was 0.21 eV off on average, or 17% of the gap (101% at worst), and mostly too high, where guessing mid-gap is 24% off. Any that it didn't find in the gap (8) count as at its edge. That missed our pass mark, since it often mistook the change from one guest to another. As it's run here, 30 levels of 3d metals were 0.19 eV from measured ones on average, or 22% of their mean depth, and mostly too high. Any that it didn't find in the gap (1) count as at its edge. The tests of the method as it's run here weren't blind: the calculation, and our rules for which values count, were refined after results on those cases had been seen, though nothing was fitted to them. With earlier builds and no larger supercell, a blind test passed our mark on 28 levels of Ti to Cu, nearly all in tetrahedral semiconductors, whose depths were 0.18 eV from measured ones on average (21% of the mean depth), though both in gaps of over 3.5 eV were 0.8 eV too high. Formation energies were checked only for 8 interstitial 3d metals in Si, and were 0.43 eV (16%) from measured ones on average, and mostly too low.", "formation_energies": "They are VASP's, all raised by 0.03 eV, which is our DFT code's difference from it on single points at a charge of 0, each with its own elements. That is because VASP's PAW files here are lighter."}, "values": {"host_band_gap_in_HSE06_eV": 4.64, "stable_charges": [3, 2, 1, 0], "transition_levels": [{"charges": "+3/+2", "above_valence_band_eV": 0.9, "below_conduction_band_eV": 3.73}, {"charges": "+2/+1", "above_valence_band_eV": 1.23, "below_conduction_band_eV": 3.41}, {"charges": "+1/0", "above_valence_band_eV": 1.9, "below_conduction_band_eV": 2.73}], "formation_energy_with_fermi_level_at_valence_band_top_eV": {"+3": -3.92, "+2": -3.01, "+1": -1.78, "0": 0.12}, "formation_energy_with_fermi_level_in_mid_gap_eV": 0.12, "growth_for_these_energies": {"favours_the_defect": "most", "chemical_potentials_from_elements_at_0_K_eV": {"Cr": -1.13, "Ga": -0.17}, "in_equilibrium_with": ["solid GaCrO₃ from Alexandria"]}, "unpaired_electrons": {"+3": 0, "+2": 1, "+1": 2, "0": 3}, "capture_of_a_carrier": {"charge_before": 1, "captures": "electron", "zero_phonon_line_eV": 2.73, "relaxation_energy_eV": 0.95, "mean_phonon_energy_meV": 77, "huang_rhys_factor": 12.3, "classical_barrier_to_nonradiative_capture_eV": 0.84, "emission_peak_if_radiative_eV": 1.79, "emission_width_at_300_K_eV": 0.67}, "further_charges_may_be_stable": true}, "bader_charges": {"method": "Bader's partition of r²SCAN's density in our DFT code, on VASP's structures and spins, in units of e. They are usually much smaller than formal charges.", "by_the_cell's_charge": {"+3": {"guest": 2.28, "atom_that_it_replaces": 2.01, "nearest_neighbours": [{"element": "O", "count": 6, "mean_charge": -1.1, "in_the_perfect_crystal": -1.34}]}, "+2": {"guest": 2.2, "atom_that_it_replaces": 2.01, "nearest_neighbours": [{"element": "O", "count": 6, "mean_charge": -1.18, "in_the_perfect_crystal": -1.34}]}, "+1": {"guest": 2.09, "atom_that_it_replaces": 2.01, "nearest_neighbours": [{"element": "O", "count": 6, "mean_charge": -1.26, "in_the_perfect_crystal": -1.34}]}, "0": {"guest": 1.86, "atom_that_it_replaces": 2.01, "nearest_neighbours": [{"element": "O", "count": 6, "mean_charge": -1.32, "in_the_perfect_crystal": -1.34}]}}}, "second_code": {"method": "Our DFT code repeated the stable states in r²SCAN as single points on VASP's structures and spins, with its own PAW files and its own energies of the elements. It then searched each for a lower electronic state, with the spin free and the atoms held. The structures, the band edges, any change in a larger supercell and any hydrogen-like estimate are taken from the first calculation, so those aren't checked.", "levels_above_valence_band": {"(+3/+2)": {"VASP_eV": 0.9, "dft_eV": 0.93, "difference_as_percent_of_the_gap": 0.7}, "(+2/+1)": {"VASP_eV": 1.23, "dft_eV": 1.25, "difference_as_percent_of_the_gap": 0.4}, "(+1/0)": {"VASP_eV": 1.9, "dft_eV": 1.89, "difference_as_percent_of_the_gap": -0.3}}, "formation_energy_from_the_elements_in_mid_gap": {"VASP_eV": -0.87, "dft_eV": -0.84, "difference_as_percent": 3.2}, "search_by_charge": {"+3": "It found no state more than 0.05 eV lower.", "+2": "It found no state more than 0.05 eV lower.", "+1": "It found no state more than 0.05 eV lower.", "0": "It found no state more than 0.05 eV lower."}}, "g0w0": {"method": "Our DFT code ran G₀W₀ from r²SCAN, without spin–orbit coupling, on the host's own cell, with a k-mesh of 3×3×3, and on the defect's closed shells, with the supercell's 80 sites and one k-point. A closed shell's quasiparticle gives the level with the atoms held, and our own code corrects that for the cell's size, taking its charge as a point. VASP's energy of the relaxation that follows is added where an electron leaves, and subtracted where one arrives. A level that takes several electrons at once is the mean of its steps. These levels weren't converged in the cell's size or checked against measurements, and a d or f level can depend strongly on the functional from which G₀W₀ starts.", "host's_gap_eV": 5.32, "levels": {"(+3/+2)": {"r²SCAN's_level_as_percent_of_HSE06's_gap": 19, "G₀W₀'s_level_above_its_valence_band_eV": 1.0, "as_percent_of_its_gap": 19, "steps": [{"from_charge": 3, "to_charge": 2, "G₀W₀'s_level_with_the_atoms_held_eV": 1.83, "r²SCAN's_relaxation_energy_eV": 0.82, "change_in_a_larger_supercell_eV": -0.02}]}}}}, "HSE06": {"method": {"name": "HSE06 supercell at one k-point, with the atoms relaxed from where r²SCAN left them after a search in PBEsol, and also from where the other hybrid did, and corrected for its size, with r²SCAN's changes of energy in a larger supercell of 190 atoms", "program": "Our DFT code, after the semilocal runs in VASP 6.6.1, with our own scripts for the search, the relaxations and the size correction", "known_error": "As it's run here, against 45 measured levels of 3d metals on a site (19 in Si or Ge), this method was 0.18 eV off on average, or 16% of the gap (101% at worst), where guessing mid-gap is 24% off. Any that it didn't find in the gap (7) count as at its edge. That missed our pass mark, since it often mistook the change from one guest to another. As it's run here, 30 levels of 3d metals were 0.18 eV from measured ones on average, or 21% of their mean depth. Any that it didn't find in the gap (5) count as at its edge. The tests of the method as it's run here weren't blind: the calculation, and our rules for which values count, were refined after results on those cases had been seen, though nothing was fitted to them."}, "values": {"host_band_gap_eV": 4.64, "stable_charges": [3, 2, 1, 0], "transition_levels": [{"charges": "+3/+2", "above_valence_band_eV": 0.34, "below_conduction_band_eV": 4.29}, {"charges": "+2/+1", "above_valence_band_eV": 0.72, "below_conduction_band_eV": 3.91}, {"charges": "+1/0", "above_valence_band_eV": 1.44, "below_conduction_band_eV": 3.19}], "capture_of_a_carrier": {"charge_before": 1, "captures": "electron", "zero_phonon_line_eV": 3.19, "relaxation_energy_eV": 1.08, "mean_phonon_energy_meV": 81, "huang_rhys_factor": 13.2, "classical_barrier_to_nonradiative_capture_eV": 1.04, "emission_peak_if_radiative_eV": 2.12, "emission_width_at_300_K_eV": 0.73}}}, "DD-RSH-CAM": {"method": {"name": "DD-RSH-CAM supercell at one k-point, with the atoms relaxed from where r²SCAN left them after a search in PBEsol, and also from where the other hybrid did, and corrected for its size, with r²SCAN's changes of energy in a larger supercell of 190 atoms", "program": "Our DFT code, after the semilocal runs in VASP 6.6.1, with our own scripts for the search, the relaxations and the size correction", "known_error": "As it's run here, against 42 measured levels of 3d metals on a site (19 in Si or Ge), this method was 0.23 eV off on average, or 19% of the gap (89% at worst), where guessing mid-gap is 24% off. Any that it didn't find in the gap (7) count as at its edge. That missed our pass mark, since it often mistook the change from one guest to another. It gave no value for 3 more. As it's run here, 27 levels of 3d metals were 0.44 eV from measured ones on average, or 51% of their mean depth. We count that as a miss. Any that it didn't find in the gap (7) count as at its edge. It gave no value for 3 more, which may be the harder ones. The tests of the method as it's run here weren't blind: the calculation, and our rules for which values count, were refined after results on those cases had been seen, though nothing was fitted to them."}, "values": {"host_band_gap_eV": 5.89, "stable_charges": [2, 1, 0], "transition_levels": [{"charges": "+2/+1", "above_valence_band_eV": 1.1, "below_conduction_band_eV": 4.79}, {"charges": "+1/0", "above_valence_band_eV": 1.59, "below_conduction_band_eV": 4.31}], "capture_of_a_carrier": {"charge_before": 1, "captures": "electron", "zero_phonon_line_eV": 4.31, "relaxation_energy_eV": 1.21, "mean_phonon_energy_meV": 83, "huang_rhys_factor": 14.6, "classical_barrier_to_nonradiative_capture_eV": 1.98, "emission_peak_if_radiative_eV": 3.1, "emission_width_at_300_K_eV": 0.78}}}}, "formation_energy_from_the_elements_in_mid_gap": {"about": "The guest comes from its element at 0 K, and any atom that it replaces returns to its own, so no compound limits their chemical potentials. The Fermi level is in the middle of HSE06's gap, and each method has its own lowest charge there. The elements have r²SCAN's structures and magnetic orders in each method, but for weak moments and moves worth under 0.05 eV, and any change that r²SCAN found in a larger supercell is added in each. Unless it's noted otherwise, the r²SCAN and rev-vdW-DF2 values are VASP's, shifted by our DFT code's difference from it on single points in r²SCAN. The HSE06 value comes from the same code and supercells as its levels, with no dispersion forces. The rev-vdW-DF2 value comes from single points in VASP on r²SCAN's structures and spins, at each charge within 0.5 eV of the lowest in r²SCAN. HSE06's and rev-vdW-DF2's formation energies haven't been checked against measurements. The charge in mid-gap is 0 in r²SCAN, 0 in HSE06, +1 in rev-vdW-DF2. HSE06's value rests on elemental Cr, and a hybrid is poorly suited to a magnetic metal.", "r²SCAN": {"program": "VASP, shifted towards our DFT code", "charge": 0, "energy_eV": -0.84}, "HSE06": {"program": "our DFT code", "charge": 0, "energy_eV": -1.05, "by_charge_with_fermi_level_at_valence_band_top_eV": {"+3": -3.56, "+2": -3.22, "+1": -2.5, "0": -1.05}}, "rev-vdW-DF2": {"program": "VASP, shifted towards our DFT code", "charge": 1, "energy_eV": -0.33}, "agreement": {"on_the_sign": "they agree", "spread_eV": 0.72, "spread_as_percent_of_the_mean_size": 97}}, "explaining_quantities": {"about": "These are for the first supercell, and the charges that came out stable, except those whose energy is only an estimate. Each functional relaxes from the last one's structure, and stops once it's predicted to gain under 8 meV more (16 in r²SCAN, after its first step), so distances may be a few hundredths of an Å off its own minimum, or still the last one's. One k-point can split bonds that should be equal, by as much as 6% for a soft centre in a narrow gap, and so a splitting of that size doesn't show a real distortion. A guest's move off its site may be false too. Orbitals are Kohn–Sham ones at the supercell's one k-point, which misses the band edges, and count from that functional's own valence-band top with no correction for the cell's charge, so they aren't transition levels. The nearest atoms needn't all be bonded.", "host_band_edges_on_r²SCAN's_structure_with_the_mean_potentials_aligned": {"r²SCAN": {"valence_band_top_eV": 0.0, "conduction_band_bottom_eV": 3.54}, "HSE06": {"valence_band_top_eV": -0.8, "conduction_band_bottom_eV": 3.83}}, "host_static_permittivity_in_r²SCAN_principal_values": [12.3, 12.3, 18.1], "r²SCAN": {"moments_and_shares": "within VASP's atomic spheres", "nearest_atoms_of_the_replaced_atom_Å": {"O": [1.93, 1.93, 1.93, 2.07, 2.07, 2.07]}, "by_charge": {"+3": {"nearest_atoms_Å": {"O": [1.7, 1.7, 1.7, 2.01, 2.02, 2.02]}, "guest_off_its_site_Å": 0.02, "largest_move_of_a_host_atom_Å": 0.26, "the_cell's_moment_μB": 0, "highest_filled_orbital": {"eV": -0.18, "percent_on_the_guest": 0}, "lowest_empty_orbital": {"eV": 1.15, "percent_on_the_guest": 68}}, "+2": {"nearest_atoms_Å": {"O": [1.7, 1.8, 1.83, 1.98, 2.01, 2.03]}, "guest_off_its_site_Å": 0.06, "largest_move_of_a_host_atom_Å": 0.24, "the_cell's_moment_μB": 1, "moment_on_the_guest_μB": 1.11, "highest_filled_orbital": {"eV": 0.39, "percent_on_the_guest": 52}, "lowest_empty_orbital": {"eV": 1.08, "percent_on_the_guest": 66}}, "+1": {"nearest_atoms_Å": {"O": [1.86, 1.86, 1.87, 2.0, 2.01, 2.01]}, "guest_off_its_site_Å": 0.06, "largest_move_of_a_host_atom_Å": 0.1, "the_cell's_moment_μB": 2, "moment_on_the_guest_μB": 1.88, "highest_filled_orbital": {"eV": 0.58, "percent_on_the_guest": 58}, "lowest_empty_orbital": {"eV": 1.38, "percent_on_the_guest": 73}}, "0": {"nearest_atoms_Å": {"O": [1.96, 1.97, 1.97, 2.02, 2.02, 2.02]}, "guest_off_its_site_Å": 0.09, "largest_move_of_a_host_atom_Å": 0.02, "the_cell's_moment_μB": 3, "moment_on_the_guest_μB": 2.64, "highest_filled_orbital": {"eV": 1.28, "percent_on_the_guest": 76}, "lowest_empty_orbital": {"eV": 4.7, "percent_on_the_guest": 16}}}}, "HSE06": {"moments_and_shares": "Hirshfeld's and Voronoi's, in our DFT code", "nearest_atoms_of_the_replaced_atom_Å": {"O": [1.93, 1.93, 1.93, 2.07, 2.07, 2.07]}, "by_charge": {"+3": {"nearest_atoms_Å": {"O": [2.03, 2.03, 2.04]}, "guest_off_its_site_Å": 0.01, "largest_move_of_a_host_atom_Å": 0.31, "the_cell's_moment_μB": 0, "highest_filled_orbital": {"eV": -0.17, "percent_on_the_guest": 0}, "lowest_empty_orbital": {"eV": 2.52, "percent_on_the_guest": 61}}, "+2": {"nearest_atoms_Å": {"O": [1.64, 1.77, 1.82, 1.98, 2.01, 2.04]}, "guest_off_its_site_Å": 0.06, "largest_move_of_a_host_atom_Å": 0.3, "the_cell's_moment_μB": 1, "moment_on_the_guest_μB": 1.08, "highest_filled_orbital": {"eV": -0.04, "percent_on_the_guest": 22}, "lowest_empty_orbital": {"eV": 2.5, "percent_on_the_guest": 62}}, "+1": {"nearest_atoms_Å": {"O": [1.85, 1.85, 1.85, 1.99, 2.0, 2.0]}, "guest_off_its_site_Å": 0.06, "largest_move_of_a_host_atom_Å": 0.11, "the_cell's_moment_μB": 2, "moment_on_the_guest_μB": 1.89, "highest_filled_orbital": {"eV": 0.06, "percent_on_the_guest": 27}, "lowest_empty_orbital": {"eV": 2.81, "percent_on_the_guest": 72}}, "0": {"nearest_atoms_Å": {"O": [1.96, 1.97, 1.97, 2.01, 2.01, 2.01]}, "guest_off_its_site_Å": 0.09, "largest_move_of_a_host_atom_Å": 0.03, "the_cell's_moment_μB": 3, "moment_on_the_guest_μB": 2.75, "highest_filled_orbital": {"eV": 0.66, "percent_on_the_guest": 56}, "lowest_empty_orbital": {"eV": 5.84, "percent_on_the_guest": 4}}}}, "DD-RSH-CAM": {"moments_and_shares": "Hirshfeld's and Voronoi's, in our DFT code", "nearest_atoms_of_the_replaced_atom_Å": {"O": [1.93, 1.93, 1.93, 2.07, 2.07, 2.07]}, "by_charge": {"+2": {"nearest_atoms_Å": {"O": [1.78, 1.85, 1.9, 1.91, 1.97, 1.99]}, "guest_off_its_site_Å": 0.2, "largest_move_of_a_host_atom_Å": 0.26, "the_cell's_moment_μB": 1, "moment_on_the_guest_μB": 1.94, "highest_filled_orbital": {"eV": -0.14, "percent_on_the_guest": 1}, "lowest_empty_orbital": {"eV": 3.77, "percent_on_the_guest": 7}}, "+1": {"nearest_atoms_Å": {"O": [1.84, 1.85, 1.85, 1.98, 1.99, 1.99]}, "guest_off_its_site_Å": 0.06, "largest_move_of_a_host_atom_Å": 0.11, "the_cell's_moment_μB": 2, "moment_on_the_guest_μB": 1.93, "highest_filled_orbital": {"eV": -0.14, "percent_on_the_guest": 1}, "lowest_empty_orbital": {"eV": 4.51, "percent_on_the_guest": 74}}, "0": {"nearest_atoms_Å": {"O": [1.97, 1.97, 1.97, 2.01, 2.01, 2.01]}, "guest_off_its_site_Å": 0.08, "largest_move_of_a_host_atom_Å": 0.04, "the_cell's_moment_μB": 3, "moment_on_the_guest_μB": 2.8, "highest_filled_orbital": {"eV": -0.01, "percent_on_the_guest": 16}, "lowest_empty_orbital": {"eV": 7.18, "percent_on_the_guest": 1}}}}}, "structure": {"host": {"relaxed_in": "r²SCAN", "relaxed_by": "our DFT code", "cell": {"a": 4.986, "c": 13.444}, "sites": [["Ga", "12c", 0, 0, 0.1446], ["O", "18e", 0.3036, 0, 0.25]], "starting_structure": "a measured one from the Crystallography Open Database"}, "defect_in_r²SCAN": {"supercell_vectors_Å": [[-4.986, -8.635, 0.0], [-9.971, 0.0, 0.0], [-4.986, -2.878, -8.962]], "the_16_nearest_atoms_from_the_guest_by_charge_Å": {"+3": [["O", 0.78, 1.31, -0.75], ["O", -1.52, 0.03, -0.75], ["O", 0.74, -1.33, -0.75], ["O", 1.47, 0.03, 1.38], ["O", -0.76, 1.25, 1.39], ["O", -0.71, -1.29, 1.38], ["Ga", -0.01, 0.0, 2.89], ["Ga", 2.58, 1.44, 0.64], ["Ga", -2.54, 1.52, 0.64], ["Ga", -0.05, -2.96, 0.63], ["O", 3.23, 0.16, -0.83], ["O", -1.76, 2.71, -0.83], ["O", -1.48, -2.88, -0.83], ["Ga", -0.07, 2.92, -1.72], ["Ga", 2.56, -1.41, -1.72], ["Ga", -2.51, -1.52, -1.72]], "+2": [["O", 0.71, -1.32, -0.81], ["O", 0.82, 1.4, -0.78], ["O", -1.62, 0.12, -0.84], ["O", 1.45, 0.04, 1.35], ["O", -0.77, -1.28, 1.35], ["O", -0.78, 1.28, 1.37], ["Ga", -0.04, 0.02, 2.86], ["Ga", 2.51, 1.47, 0.56], ["Ga", -0.08, -2.93, 0.6], ["Ga", -2.54, 1.5, 0.57], ["O", 3.21, 0.17, -0.87], ["O", -1.5, -2.86, -0.86], ["Ga", -2.51, -1.44, -1.7], ["Ga", 2.53, -1.4, -1.75], ["Ga", -0.07, 2.91, -1.72], ["O", -1.78, 2.76, -0.86]], "+1": [["O", 0.74, -1.47, -0.86], ["O", 0.91, 1.38, -0.86], ["O", -1.65, 0.1, -0.86], ["O", 1.49, 0.0, 1.34], ["O", -0.75, 1.29, 1.34], ["O", -0.75, -1.29, 1.34], ["Ga", -0.01, 0.0, 2.83], ["Ga", 2.52, 1.44, 0.54], ["Ga", -0.02, -2.9, 0.54], ["Ga", -2.51, 1.47, 0.54], ["Ga", 2.5, -1.42, -1.72], ["Ga", -2.49, -1.45, -1.71], ["Ga", -0.02, 2.88, -1.72], ["O", 3.24, 0.15, -0.88], ["O", -1.5, -2.88, -0.88], ["O", -1.75, 2.74, -0.88]], "0": [["O", 0.75, -1.56, -0.92], ["O", 0.98, 1.44, -0.92], ["O", -1.73, 0.13, -0.92], ["O", 1.52, 0.0, 1.33], ["O", -0.76, 1.32, 1.33], ["O", -0.76, -1.31, 1.33], ["Ga", 0.0, 0.0, 2.76], ["Ga", 2.49, 1.44, 0.49], ["Ga", 0.0, -2.88, 0.49], ["Ga", -2.49, 1.44, 0.49], ["Ga", 2.49, -1.43, -1.73], ["Ga", -2.49, -1.43, -1.73], ["Ga", 0.0, 2.87, -1.73], ["O", -1.51, -2.88, -0.92], ["O", 3.25, 0.13, -0.92], ["O", -1.74, 2.75, -0.92]]}}}, "notes": {"on all the methods": ["Charges from +3 to −1 were calculated, in a supercell of 80 atoms whose images lie 10.0 Å apart. There, at one mean-value k-point, away from Γ, VASP relaxed 53 defect structures with PBEsol, and then, with r²SCAN, the best at each charge that the defect held. A relaxation stops, often at its first step in the second functional, once it is predicted to gain under 4 meV more in the first or 8 meV in the second (16 after its first step), and that gain is counted. One that runs out of steps may have up to 50 meV left. The size correction (after Kumagai and Oba) uses a static permittivity of 12.3 to 18.1 by axis. Of the structures in PBEsol, 24 began from random distortions, at charges of +3, +2, +1 and 0, and one of these came to no usable end. Where PBEsol left other forms near the best there, the lowest few were relaxed in r²SCAN too. That stage found no clearly lower state that is counted.", "Only the nearest neighbours are listed, so longer bonds may be left out.", "Every value leaves out spin–orbit coupling, which in r²SCAN hardly changes the host's gap.", "The host was relaxed with its symmetry kept. On a coarser k-mesh that both codes took, VASP's gap with the supercell's PAW files differs from our DFT code's in HSE06 by −0.019 eV (−0.4%), and in DD-RSH-CAM by −0.041 eV (−0.7%). The conduction-band bottom is set by our DFT code's gap, so depths below it from VASP's cells would change by as much against VASP's own.", "DD-RSH-CAM's share of exact exchange comes from the electronic permittivity in r²SCAN, and wasn't made self-consistent. Fitted to the screening in the random-phase approximation on r²SCAN's bands, its inverse range is 1.53 Å⁻¹.", "The search can still miss a lower structure. In 91 settled defects of a random sample, twelve further random starting structures at each charge that they held lowered the least energy at some Fermi level by over 0.1 eV in 11, in r²SCAN's first supercell. The median of those falls was 0.4 eV (17% of the gap), and the largest 1.9 eV. Counting unstable charges too, 27 of 424 states fell by over 0.1 eV. This record's values include no such further random structures.", "To scale any error here, 0.1 eV is 2.2% of this crystal's gap in HSE06. The tests and other runs of ours that the methods' notes cite mostly used earlier builds of the programs."], "on r²SCAN": ["At a charge of −1, HSE06's search found another spin lower, by up to 2.05 eV. That may not have been run or counted in r²SCAN, so its energy there may be too high, and a level wrong or missing.", "Aligned by the mean electrostatic potential, HSE06's valence-band top lies 0.80 eV below r²SCAN's, and its conduction-band bottom 0.29 eV above r²SCAN's, whose gap is 3.54 eV with the supercell's settings. Unless it is said below, a deep level stays put while those edges move, so its depth changes by that edge's shift.", "With r²SCAN, VASP also relaxed the states that are stable or nearly so in a larger supercell, of 190 atoms whose images lie 13.3 Å apart, and corrected them likewise. That changed their energies by +0.02 eV at +3, +0.01 eV at +2, −0.01 eV at +1 and 0.00 eV at 0. The results include those changes, while the structures and the relaxation that follows a capture are the first cell's. Any other charge takes the change of the nearest one that was repeated. Counting from the valence-band top, the first cell alone gave (+3/+2) at 0.92 eV; (+2/+1) at 1.25 eV; (+1/0) at 1.90 eV.", "At a charge of +3, it has 6 O at 1.70 to 2.02 Å, where Ga had 6 O at 1.93 to 2.07 Å. At a charge of +2, with one unpaired electron and 80% of the atoms' spin on one Cr, it has 6 O at 1.70 to 2.03 Å, where Ga had 6 O at 1.93 to 2.07 Å. At a charge of +1, with two unpaired electrons and 93% of the atoms' spin on one Cr, it has 6 O at 1.86 to 2.01 Å, where Ga had 6 O at 1.93 to 2.07 Å. At a charge of 0, with three unpaired electrons and 96% of the atoms' spin on one Cr, it has 6 O at 1.96 to 2.02 Å, where Ga had 6 O at 1.93 to 2.07 Å.", "At a charge of +1 the defect can capture an electron from the conduction-band bottom, which frees 2.73 eV. The atoms then move, by 1.2 amu^½ Å in mass-weighted distance, and give 0.95 eV to phonons, so the emission peaks at 1.79 eV. Of that relaxation, 0.38 eV is the correction for the cell's size, mostly for the ions' polarisation beyond it. The motion and its forces are only those within the cell. By the forces that set off that motion, the phonons' mean energy is 77 meV, and so the Huang–Rhys factor is 12. That makes the band 0.64 eV wide at half its height in the cold, and 0.67 eV at 300 K. The two states' parabolas cross 0.84 eV up, which is the classical barrier to capture without light. Any error in HSE06's gap passes into these energies. Stiff modes rule the phonons' mean energy, so the Huang–Rhys factor is a lower bound. This isn't the light of a transition within Cr's own d or f shells, which wasn't calculated. In our tests of an earlier version of this method in GaN, emission peaks were 0.15 to 0.9 eV too low, or 4 to 26% of its gap.", "Where Cr has a partly filled d or f shell, its levels are less sure, since r²SCAN misplaces such a shell.", "No formation energy is given at a charge of −1, where the spin that lay lowest in PBEsol had some of its charge in a band, so that the one that was kept may be an excited state.", "O₂ is taken as no richer than at 1000 K and 1 bar, and all else is at 0 K. With the Fermi level less than 1.78 eV above the valence-band top its energy is below zero, so it would form until it had pushed the Fermi level back.", "HSE06 often makes so wide a gap too narrow, by a few tenths of an eV or, in the widest, by over 2 eV, so levels may lie further from one edge or both than is given, and one just inside the true gap may be missed. The edges' error also passes into the formation energies of charged states, and of those with a shallow or localised carrier.", "The chemical potentials rest on energies at 0 K in r²SCAN, by our DFT code, of the elements, the host and any competing phases, each relaxed within its symmetry and searched for lower magnetic states in small cells. Those phases were picked from lists of known and predicted crystals by earlier calculations and learned potentials' estimates, so one may have been missed. Unmeasured cells that seem to be only the host with a little of the guest weren't counted.", "The formation energy depends only on the difference between the two chemical potentials, and other pairs may give the same.", "The potentials depend on a compound of which our lists have no measured structure. If it isn't really so stable, the defect would usually cost less."], "on HSE06": ["Our DFT code then relaxed the perfect cell and seven of the defect's structures in HSE06, on the same lattice. The perfect cell's atoms hardly moved. The valence-band top and the gap of 4.64 eV are HSE06's by our DFT code for the crystal's own cell, whose atoms were relaxed likewise, but on a k-mesh and with its symmetry kept. That hardly changed the gap.", "At each structure's end our DFT code searched for a lower electronic state, with the net spin free. The atoms were held in that search, so it can miss a state that is lower only once they have moved. At a charge of −1 the state that counts is that search's, with four unpaired electrons, and lies 2.05 eV below the state with no net spin from which the search began, which is part of its gain on relaxing.", "At a charge of +2 the defect was also relaxed from the structure and spin that it has in DD-RSH-CAM, which gave no clearly lower state that it holds tightly.", "With r²SCAN, VASP also relaxed the states that are stable or nearly so in a larger supercell, of 190 atoms whose images lie 13.3 Å apart, and corrected them likewise. That changed their energies by +0.02 eV at +3, +0.01 eV at +2, −0.01 eV at +1 and 0.00 eV at 0. HSE06 wasn't run in that cell, and its energies at those charges are given the same changes. Any other charge takes the change of the nearest one that was repeated.", "As the Fermi level rises through the gap, the defect's charge goes from +3 to +2, then +1, then 0. (+3/+2) lies 0.34 eV above the valence-band top and 4.29 eV below the conduction-band bottom. (+2/+1) lies 0.72 eV above the valence-band top and 3.91 eV below the conduction-band bottom. (+1/0) lies 1.44 eV above the valence-band top and 3.19 eV below the conduction-band bottom. No negative state was found to be stable in the gap.", "Counting from the valence-band top, the study from r²SCAN's energies, in the same gap, has (+3/+2) at 0.90 eV; (+2/+1) at 1.23 eV; (+1/0) at 1.90 eV.", "At a charge of +2, with one unpaired electron and 82% of the atoms' spin on one Cr, it has 6 O at 1.64 to 2.04 Å, where Ga had 6 O at 1.93 to 2.07 Å. At a charge of +1, with two unpaired electrons and 94% of the atoms' spin on one Cr, it has 6 O at 1.85 to 2.00 Å, where Ga had 6 O at 1.93 to 2.07 Å. At a charge of 0, with three unpaired electrons and 92% of the atoms' spin on one Cr, it has 6 O at 1.96 to 2.01 Å, where Ga had 6 O at 1.93 to 2.07 Å.", "The defect's own relaxation in HSE06 gained 0.14 eV at +3, 0.07 eV at +2, 0.01 eV at +1, 0.01 eV at 0 and 2.08 eV at −1.", "At a charge of +1 the defect can capture an electron from the conduction-band bottom, which frees 3.19 eV. The atoms then move, by 1.3 amu^½ Å in mass-weighted distance, and give 1.08 eV to phonons, so the emission peaks at 2.12 eV. Of that relaxation, 0.38 eV is the correction for the cell's size, mostly for the ions' polarisation beyond it. The motion and its forces are only those within the cell. By the forces that set off that motion, the phonons' mean energy is 81 meV, and so the Huang–Rhys factor is 13. That makes the band 0.70 eV wide at half its height in the cold, and 0.73 eV at 300 K. The two states' parabolas cross 1.0 eV up, which is the classical barrier to capture without light. Any error in HSE06's gap passes into these energies. Stiff modes rule the phonons' mean energy, so the Huang–Rhys factor is a lower bound. This isn't the light of a transition within Cr's own d or f shells, which wasn't calculated. This hybrid's light, as it's calculated here, wasn't checked against measurement.", "Where Cr has a partly filled d or f shell, its levels are less sure, since its starting structures and spins come from semilocal functionals, and a hybrid too can misplace such a shell.", "HSE06 often makes so wide a gap too narrow, by a few tenths of an eV or, in the widest, by over 2 eV, so levels may lie further from one edge or both than is given, and one just inside the true gap may be missed."], "on DD-RSH-CAM": ["Our DFT code then relaxed the perfect cell and seven of the defect's structures in DD-RSH-CAM, on the same lattice. The perfect cell's atoms moved by up to 0.01 Å, which gained 0.00 eV, and the defect's structures were given the same moves beforehand. The valence-band top and the gap of 5.89 eV are DD-RSH-CAM's by our DFT code for the crystal's own cell, whose atoms were relaxed likewise, but on a k-mesh and with its symmetry kept. That hardly changed the gap. DD-RSH-CAM's share of exact exchange falls from 100% at short range to 25% at long range, which is the inverse of the crystal's electronic permittivity, and is half way between at 0.3 Å.", "At each structure's end our DFT code searched for a lower electronic state, with the net spin free. The atoms were held in that search, so it can miss a state that is lower only once they have moved. At a charge of −1 the state that counts is that search's, with four unpaired electrons, and lies 2.53 eV below the state with no net spin from which the search began, which is part of its gain on relaxing.", "At a charge of +2 the defect was also relaxed from the structure and spin that it has in HSE06, which gave no clearly lower state that it holds tightly.", "With r²SCAN, VASP also relaxed the states that are stable or nearly so in a larger supercell, of 190 atoms whose images lie 13.3 Å apart, and corrected them likewise. That changed their energies by +0.02 eV at +3, +0.01 eV at +2, −0.01 eV at +1 and 0.00 eV at 0. DD-RSH-CAM wasn't run in that cell, and its energies at those charges are given the same changes. Any other charge takes the change of the nearest one that was repeated.", "As the Fermi level rises through the gap, the defect's charge goes from +2 to +1, then 0. (+2/+1) lies 1.10 eV above the valence-band top and 4.79 eV below the conduction-band bottom. (+1/0) lies 1.59 eV above the valence-band top and 4.31 eV below the conduction-band bottom. No negative state was found to be stable in the gap (though the crossing (0/−1) lies only 0.12 eV inside the conduction band).", "Counting from the valence-band top, the study from r²SCAN's energies, in HSE06's gap of 4.6 eV, has (+3/+2) at 0.90 eV; (+2/+1) at 1.23 eV; (+1/0) at 1.90 eV. That puts (+3/+2) 3.74 eV, (+2/+1) 3.41 eV and (+1/0) 2.73 eV below HSE06's conduction-band bottom.", "At a charge of +2, with one unpaired electron and 92% of the atoms' spin on one Cr and one O, it has 6 O at 1.78 to 1.99 Å, where Ga had 6 O at 1.93 to 2.07 Å. At a charge of +1, with two unpaired electrons and 96% of the atoms' spin on one Cr, it has 6 O at 1.84 to 1.99 Å, where Ga had 6 O at 1.93 to 2.07 Å. At a charge of 0, with three unpaired electrons and 93% of the atoms' spin on one Cr, it has 6 O at 1.97 to 2.01 Å, where Ga had 6 O at 1.93 to 2.07 Å.", "The defect's own relaxation in DD-RSH-CAM gained 0.31 eV at +3, 0.56 eV at +2, 0.03 eV at +1, 0.01 eV at 0 and 2.60 eV at −1.", "At a charge of +1 the defect can capture an electron from the conduction-band bottom, which frees 4.31 eV. The atoms then move, by 1.3 amu^½ Å in mass-weighted distance, and give 1.21 eV to phonons, so the emission peaks at 3.10 eV. Of that relaxation, 0.39 eV is the correction for the cell's size, mostly for the ions' polarisation beyond it. The motion and its forces are only those within the cell. By the forces that set off that motion, the phonons' mean energy is 83 meV, and so the Huang–Rhys factor is 15. That makes the band 0.75 eV wide at half its height in the cold, and 0.78 eV at 300 K. The two states' parabolas cross 2.0 eV up, which is the classical barrier to capture without light. Any error in DD-RSH-CAM's gap passes into these energies. Stiff modes rule the phonons' mean energy, so the Huang–Rhys factor is a lower bound. This isn't the light of a transition within Cr's own d or f shells, which wasn't calculated. This hybrid's light, as it's calculated here, wasn't checked against measurement.", "Where Cr has a partly filled d or f shell, its levels are less sure, since its starting structures and spins come from semilocal functionals, and a hybrid too can misplace such a shell.", "In our tests on oxides of Zn, Cd or main-group metals, DD-RSH-CAM's gap was usually wider than the measured one, in nine of them by 0.7 eV on average. So this gap may be too wide, and levels may lie nearer one edge or both than is given.", "The search can miss holes that are trapped on separate anions, and the hybrid was given a further start for them only where its notes say so, on one choice of atoms. So a state with several holes may lie lower than any here, by some tenths of an eV or more, which would move or add levels on the valence band's side."]}, "run_times": ["HSE06 single point, with a search for lower states, in our DFT code, 2 runs (80 atoms): 212 to 782 s each on 8 vCPUs (AMD EPYC, Intel Xeon).", "HSE06 relaxation, with a search for lower states, in our DFT code, 8 runs (80 atoms): 111 to 3,719 s each on 8 vCPUs (AMD EPYC, Intel Xeon).", "HSE06 band edges of the host in our DFT code (10 atoms): 11 s on 16 vCPUs (AMD EPYC).", "HSE06 relaxation of the host's own cell in our DFT code (10 atoms): 19 s on 8 vCPUs (AMD EPYC).", "DD-RSH-CAM single point, with a search for lower states, in our DFT code, 2 runs (80 atoms): 341 to 554 s each on 8 vCPUs (AMD EPYC).", "DD-RSH-CAM relaxation, with a search for lower states, in our DFT code, 8 runs (80 atoms): 235 to 3,749 s each on 8 vCPUs (AMD EPYC, Intel Xeon).", "DD-RSH-CAM band edges of the host in our DFT code (10 atoms): 16 s on 16 vCPUs (AMD EPYC).", "DD-RSH-CAM relaxation of the host's own cell in our DFT code (10 atoms): 51 s on 8 vCPUs (AMD EPYC).", "DD-RSH-CAM band edges of the host in our DFT code (10 atoms): 34 s on 8 vCPUs (AMD EPYC).", "HSE06 single point of a reference in our DFT code, 2 runs (2 to 4 atoms): 29 to 37 s each on 8 vCPUs (AMD EPYC).", "r²SCAN single point, with a search for lower states, in our DFT code, 5 runs (80 atoms): 33 to 231 s each on 8 vCPUs (AMD EPYC, Intel Xeon).", "r²SCAN single point of a reference in our DFT code, 2 runs (2 to 4 atoms): 4 to 8 s each on 8 vCPUs (AMD EPYC).", "G₀W₀ of the host in our DFT code (10 atoms): 5 s on 16 vCPUs (AMD EPYC).", "G₀W₀ of a doped supercell in our DFT code (80 atoms): 87 s on 16 vCPUs (Intel Xeon)."]}